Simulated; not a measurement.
{"formula": "YbOsB4", "space_group": "Pbam", "property": "magnetic ground state among collinear orders", "method": {"name": "r²SCAN", "program": "dft", "known_error": "On compounds of Ce, Yb and the actinides in our tests, it told rightly whether a magnet has a net moment or is an antiferromagnet in 29 of 41, and gave moments to 30 of 43 that have no magnetic order."}, "notes": ["The moments are spins alone, and a site's is that within a sphere whose radius is about 0.4 of its atom's shortest bond.", "The values with spin–orbit coupling rest on a further run, with no atom moved and the spins started along c. All the others leave it out.", "r²SCAN binds trivalent Yb too weakly, by about 0.6 eV for each Yb atom beyond its usual error, and divalent YbCl₂ by 0.4, in our tests against measurement. It also puts Yb's filled 4f levels too high, which narrows the gap of a compound of divalent Yb or closes it."], "caution": "Some of these results are doubtful; see the notes after them.", "structure": {"cell": {"a": 5.938, "b": 11.479, "c": 3.51}, "sites": [["Yb", "4g", 0.1294, 0.1496, 0], ["Os", "4g", 0.1388, 0.4094, 0], ["B", "4h", 0.0251, 0.6923, 0.5], ["B", "4h", 0.1138, 0.5476, 0.5], ["B", "4h", 0.1352, 0.9699, 0.5], ["B", "4h", 0.2113, 0.8141, 0.5]], "relaxed_in": "r²SCAN", "starting_structure": "a calculated one from the Materials Project"}, "values": {"magnetic_order": "antiferromagnetic", "kind_of_order_is_decided_in_this_method": false, "net_moment_μB_per_formula_unit": 0.0, "site_moments_μB": {"Yb": [0.27, -0.27], "Os": [0.07, -0.07]}, "with_spin_orbit": {"sizes_of_spin_moments_μB": {"Yb": 0.23}}, "without_it_on_the_same_k_points": {"sizes_of_spin_moments_μB": {"Yb": 0.28}}, "list_of_orders": [{"order": "the ground state's order (spins opposed in all of the Yb–Yb pairs at 3.51 Å, none at 3.76 Å and none at 5.92 Å)", "energy_meV_per_magnetic_atom": -3.2}, {"order": "spins opposed in none of the Yb–Yb pairs at 3.51 Å, 2/3 at 3.76 Å and all at 5.92 Å", "energy_meV_per_magnetic_atom": -1.1}, {"order": "spins opposed in all of the Yb–Yb pairs at 3.51 Å, 2/3 at 3.76 Å and half at 5.92 Å", "energy_meV_per_magnetic_atom": -0.7}, {"order": "spins opposed in none of the Yb–Yb pairs at 3.51 Å, 1/3 at 3.76 Å and half at 5.92 Å", "energy_meV_per_magnetic_atom": -0.3}, {"order": "parallel spins", "energy_meV_per_magnetic_atom": 0}]}, "ground_state": {"method": "r²SCAN", "program": "dft", "energy_above_hull_meV_per_atom": 0}, "notes_on_the_results": {"notes": ["By their coarse meshes of k-points, the list's energies can be several meV off.", "The magnetic order is undecided, since the lowest states are too close to rank with confidence. The values are for one of them. Spins are opposed in all of the Yb–Yb pairs at 3.51 Å and in none at 3.76 Å. The spins form alternating (001) layers, 3.5 Å apart. DFT often gives a metal weak moments that the real one lacks, so this one's may not be real.", "This is the lowest state found from 14 collinear starts. The list's distances and energies, per Yb, are from rougher runs with fewer k-points, on the structure relaxed from parallel spins. With the full k-points, and relaxed only where that promised a gain, this state lies 3.3 meV per Yb below parallel spins. The list leaves out further states, from −0.2 up.", "Spin–orbit coupling takes the ground state's density of states at the Fermi level from 0.38 to 0.58 per eV per atom. So large a change may come from a sharp peak, and is then unreliable."]}}